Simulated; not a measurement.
{"formula": "Sr3TiNb4O15", "space_group": "Pc", "property": "band gap", "method": {"name": "HSE06, without phonons or spin–orbit coupling, but for the values that name the coupling", "program": "dft", "known_error": "In our tests on 25 oxides of early transition metals to which it gave 2 to 4 eV, HSE06 missed the measured gap, mostly an edge of absorption, by 0.4 eV on average, and was usually too wide."}, "notes": ["Coordinates of k are in the reciprocal axes of the conventional cell."], "structure": {"cell": {"a": 3.905, "b": 12.537, "c": 12.615, "beta": 90.23}, "sites": [["Sr", "2a", 0, 0.0315, 0], ["Sr", "2a", 0.0019, 0.3797, 0.6552], ["Sr", "2a", 0.9956, 0.2488, 0.369], ["Ti", "2a", 0.5103, 0.1769, 0.5719], ["Nb", "2a", 0.4892, 0.3318, 0.15], ["Nb", "2a", 0.4926, 0.0407, 0.276], ["Nb", "2a", 0.4937, 0.465, 0.4369], ["Nb", "2a", 0.5223, 0.2418, 0.8649], ["O", "2a", 0.4902, 0.1115, 0.4403], ["O", "2a", 0.4875, 0.4041, 0.8676], ["O", "2a", 0.4918, 0.0205, 0.6411], ["O", "2a", 0.4906, 0.2472, 0.0307], ["O", "2a", 0.4913, 0.3172, 0.5192], ["O", "2a", 0.4919, 0.1857, 0.2399], ["O", "2a", 0.4924, 0.3826, 0.3141], ["O", "2a", 0.4926, 0.4745, 0.0974], ["O", "2a", 0.4927, 0.0875, 0.8772], ["O", "2a", 0.4934, 0.2534, 0.7164], ["O", "2a", 0.9895, 0.1735, 0.5767], ["O", "2a", 0.9919, 0.0431, 0.3016], ["O", "2a", 0.9918, 0.3296, 0.176], ["O", "2a", 0.9921, 0.4504, 0.4597], ["O", "2a", 0.9971, 0.2425, 0.876]], "relaxed_in": "r²SCAN", "starting_structure": "a calculated one from the Alexandria database"}, "values": {"band_gap_eV": 3.65, "gap_type": "indirect", "valence_top_at": "zone-boundary point k = (0.5, 0.5, 0)", "conduction_bottom_at": "Γ", "least_direct_gap_eV": 4.15, "least_direct_gap_at": "Γ", "band_gap_with_spin_orbit_eV": 3.65}, "ground_state": {"method": "r²SCAN", "program": "dft", "energy_above_hull_meV_per_atom": 39, "band_gap_eV": 2.68, "magnetic_order": "none"}, "notes_on_the_results": {"notes": ["Spin–orbit coupling doesn't change the gap in r²SCAN on this structure, and so is taken not to change HSE06's."]}, "run_times": {"this_property": ["HSE06 single point with band energies (46 atoms, 24 k-points, bands at 4 k-points): 1.7 min on 32 vCPUs (Intel Xeon).", "r²SCAN+SOC single point with band energies (46 atoms, 20 k-points, with a search for the band edges over many further k-points): 8.0 min on 16 vCPUs (Intel Xeon).", "Together these used 3.0 vCPU-hours.", "Of these, the runs added for a study of the band edges with spin–orbit coupling (methods run: r²SCAN+SOC) used 2.1 vCPU-hours.", "A calculation may also rest on runs that weren't added for it."]}}